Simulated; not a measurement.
{"formula": "NbAl", "space_group": "P2_1/m", "property": "Bader charges", "method": {"name": "r²SCAN, with Bader's analysis of the density", "program": "our DFT code", "known_error": "In our tests on over 100 crystals, our DFT code's and VASP's mean charges of an element differed by 0.01 e in the median, and by about 0.3 e at most, in perchlorates, where our DFT code's match a calculation with all the electrons."}, "notes": ["A Bader charge is not an oxidation state: in a salt it's usually smaller, and in an alloy it also counts how the atoms share the space.", "Our own script averages the atoms' charges, and gives any maximum of the density on a bond between two like atoms of a non-metal or metalloid to those atoms.", "Electrons between the atoms, as in an electride, count as an atom's unless the density has a maximum there."], "caution": "The crystal's structure or ground state is in some doubt; see the notes after the results.", "structure": {"cell": {"a": 2.905, "b": 4.555, "c": 5.084, "beta": 96.22}, "sites": [["Nb", "2e", 0.082, 0.25, 0.3468], ["Al", "2e", 0.5048, 0.25, 0.8488]], "relaxed_in": "r²SCAN", "starting_structure": "a calculated one from the Alexandria database"}, "values": {"mean_charges_e": {"Nb": 0.02, "Al": -0.02}, "mean_basin_volumes_Å3": {"Nb": 18.4, "Al": 15.0}}, "ground_state": {"method": "r²SCAN", "program": "our DFT code", "energy_above_hull_meV_per_atom": 56, "magnetic_order": "none"}, "notes_on_the_results": {"notes": ["The remaining notes are on the crystal's structure and ground state.", "Another structure of this formula, one built by analogy with a form of VAl, in space group Cmmm, lies 7 meV per atom below the crystal."]}, "run_times": {"this_property": ["Our DFT code, r²SCAN single point with Bader charges (4 atoms, 3,200 k-points): 14 s on 16 vCPUs (Intel Xeon)."]}}